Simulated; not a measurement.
{"formula": "Ce3O4Br", "space_group": "Cmcm", "property": "magnetic ground state among collinear orders", "method": {"name": "r²SCAN+U (U = 1 eV on Ce)", "program": "dft", "known_error": "On oxides and halides of Ce and uranium we have tested it on only two measured magnets, which are too few to give its error."}, "notes": ["The moments are spins alone, and a site's is that within a sphere whose radius is about 0.4 of its atom's shortest bond.", "A label such as Ce1 counts that element's sites, in the structure's order.", "In our tests on UO₂, CeO₂ and CeF₃, the gap in r²SCAN+U was about 1 to 3 eV too narrow (against the measured gaps in Chen and Kaltsoyannis, J. Phys. Chem. C 126, 11426, 2022; Lukens et al., Chemical Science, 2023; and Itoh et al., Journal of Luminescence, 2009)."], "caution": "Some of these results are doubtful; see the notes after them.", "structure": {"cell": {"a": 4.249, "b": 12.393, "c": 12.26}, "sites": [["Ce", "4c", 0, 0.3795, 0.25], ["Ce", "8f", 0, 0.3205, 0.6017], ["O", "4c", 0, 0.5641, 0.25], ["O", "4c", 0, 0.8017, 0.25], ["O", "8f", 0, 0.2664, 0.0903], ["Br", "4a", 0, 0, 0]], "relaxed_in": "r²SCAN+U (U = 1 eV on Ce)", "starting_structure": "a guess, made by putting other elements into another crystal's structure, and relaxing or resizing it with learned potentials"}, "values": {"magnetic_order": "ferromagnetic", "kind_of_order_is_decided_in_this_method": false, "net_moment_μB_per_formula_unit": 3.0, "magnetisation_T": 0.22, "site_moments_μB": {"Ce1": 0.93, "Ce2": 0.93}, "list_of_orders": [{"order": "spins opposed in none of the Ce2–Ce2 pairs at 3.64 Å, none at 3.71 Å, none of the Ce1–Ce2 pairs at 3.74 Å, all at 4.14 Å, all of the Ce2–Ce2 pairs at 6.64 Å and all of the Ce1–Ce1 pairs at 6.82 Å", "energy_meV_per_magnetic_atom": -0.1}, {"order": "parallel spins", "energy_meV_per_magnetic_atom": 0}, {"order": "spins opposed in all of the Ce2–Ce2 pairs at 3.64 Å, none at 3.71 Å, half of the Ce1–Ce2 pairs at 3.74 Å, half at 4.14 Å, none of the Ce2–Ce2 pairs at 6.64 Å and all of the Ce1–Ce1 pairs at 6.82 Å", "energy_meV_per_magnetic_atom": 0.1}]}, "ground_state": {"method": "r²SCAN+U", "program": "dft", "energy_above_hull_meV_per_atom": 0}, "notes_on_the_results": {"notes": ["By their coarse meshes of k-points, the list's energies can be several meV off.", "The lowest orders that were compared lie within 1 meV per magnetic atom of each other, so in this method the crystal would order only below about 10 K, if at all, unless other pairs of spins couple more strongly.", "The magnetic order is undecided, since the lowest states are too close to rank with confidence. One of them has opposed spins and no net moment, and the values are for another. The pairs that Br bridges at over 140° are Ce–Br–Ce at 6.64 Å (180°).", "No state is clearly lower than this one, of those found from 23 collinear starts. The list's distances and energies, per Ce, are from rougher runs with fewer k-points, on the structure relaxed from parallel spins. With the full k-points, and relaxed only where that promised a gain, the best other state lies 0.1 meV per Ce lower. That is so slight that parallel spins are shown by convention. The gap depends on the order: in r²SCAN+U and on the same k-points, another state, with opposed spins and no net moment, has a gap that is 0.10 eV wider. In the rougher runs, an opposed order at +0.9 meV per Ce has a gap in r²SCAN+U that is 0.17 eV wider than parallel spins'. The list leaves out further states, from +0.1 up.", "The electrons with a U may settle in several states, and this is the lowest that a search found in this cell. The moment on Ce is the spin alone, without the orbital moment, which opposes the spin and is usually larger. A run that starts from free atoms' orbitals, with high parallel spins, ends instead in another insulating state. That lies 23 meV per atom above the lowest state that a search of the orbitals finds, with both on a starting guess that a learned potential had relaxed and DFT hadn't."]}}